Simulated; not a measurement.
{"formula": "KCo2MnCl8", "space_group": "R-3", "property": "relaxed structure and formation energy", "method": {"name": "r²SCAN+U+rVV10 (U = 2.3 eV on Co and 1.7 eV on Mn)", "program": "dft", "known_error": "On oxides and halides with a U in our tests, it missed measured formation enthalpies by 0.03 eV per atom and volumes by 2% on average. Its competing phases and elements may have used any of our builds. Put on one zero, their energies agreed within 0.13 meV per atom in nine of ten, but about one magnetic run in fifty ended in another state."}, "notes": ["A learned potential took the relaxation's first steps, and DFT finished it. No distortion of lower symmetry was looked for, except any that an order of spins or orbitals brings, so the crystal may be unstable against one.", "The hull is built from a list of measured and predicted phases of these elements, in the same method. Most of those were relaxed by a learned potential and then loosely by DFT, which in a few left the potential's cell as it was.", "The energies of the metals with a U, and of O₂, F₂ and Cl₂, each have a shift that is fitted to measured formation enthalpies.", "The states at the Fermi level are averaged over about 0.1 eV.", "A label such as Cl1 counts that element's sites, in the structure's order.", "The formation energy is relative to bcc K, Co's fitted energy, Mn's fitted energy and Cl₂'s fitted energy.", "Our list of phases has no other structure of this formula, so none was compared.", "r²SCAN+U+rVV10 can choose the wrong magnetic order, or give one to a crystal that really has none."], "caution": "Some of these results are doubtful; see the notes after them.", "structure": {"cell": {"a": 6.14, "c": 26.361}, "sites": [["K", "3a", 0, 0, 0], ["Co", "6c", 0, 0, 0.2454], ["Mn", "3b", 0, 0, 0.5], ["Cl", "6c", 0, 0, 0.3289], ["Cl", "18f", -0.0211, 0.3137, 0.4459]], "relaxed_in": "r²SCAN+U+rVV10 (U = 2.3 eV on Co and 1.7 eV on Mn)", "before_relaxation": {"source": "a calculated one from the Alexandria database", "space_group": "R-3", "cell": {"a": 6.256, "c": 28.096}, "sites": [["K", "3a", 0, 0, 0], ["Co", "6c", 0, 0, 0.2422], ["Mn", "3b", 0, 0, 0.5], ["Cl", "6c", 0, 0, 0.32], ["Cl", "18f", 0.0013, 0.3189, 0.4484]]}}, "values": {"formation_energy_eV_per_atom": -1.257, "energy_above_hull_meV_per_atom": 92, "band_gap_eV": 0.0, "states_at_fermi_level_per_eV_per_atom": 0.55, "unenhanced_sommerfeld_coefficient_mJ_per_K2_per_mol_of_atoms": 1.29, "density_g_per_cm3": 2.87, "volume_Å3_per_atom": 23.91, "magnetic_order": "ferrimagnetic", "kind_of_order_is_decided_in_this_method": true, "net_moment_μB_per_formula_unit": 2.0, "dimensions_of_bonding": 3, "is_polar": false, "nearest_neighbours_Å": {"Co–Cl": 2.2, "Mn–Cl": 2.45, "K–Cl": 3.55}, "neighbours": {"K": "12 Cl (6 at 3.55 and 6 at 3.57 Å) [KCl₁₂ cuboctahedron]", "Co": "4 Cl (1 at 2.20 and 3 at 2.27 Å) [CoCl₄ tetrahedron]", "Mn": "6 Cl at 2.45 Å [MnCl₆ octahedron]", "Cl1": "1 Co at 2.20 Å and 3 K at 3.55 Å", "Cl2": "1 Co at 2.27 Å, 1 Mn at 2.45 Å (Co–Cl–Mn 121°) and 1 K at 3.57 Å"}, "lowest_mixture_of_other_formulas": [{"formula": "CoCl2", "space_group": "R-3m", "share_of_atoms": 0.5, "formation_energy_eV_per_atom": -1.06, "structure_is_from": "the Materials Project"}, {"formula": "K2MnCl6", "space_group": "Fm-3m", "share_of_atoms": 0.375, "formation_energy_eV_per_atom": -1.639, "structure_is_from": "the Materials Project"}, {"formula": "MnCl2", "space_group": "R-3m", "share_of_atoms": 0.125, "formation_energy_eV_per_atom": -1.635, "structure_is_from": "the Materials Project"}], "energy_above_that_mixture_meV_per_atom": 92}, "notes_on_the_results": {"notes": ["Through its 4 Cl, Co shares corners with 3 Mn. Through its 6 Cl, Mn shares corners with 6 Co. That count leaves out K.", "The Mn ions lie on a symmetry axis and, by a rough count from the net moment, may have their d level partly filled. Uniform strains that split it led to no clearly lower state, but no run started from a Jahn–Teller distortion that alternates from ion to ion. So r²SCAN+U+rVV10 could have missed a gap that needs such a distortion, or an order of the orbitals or charges.", "Occupations of the d shells' natural orbitals, out of 1 for each spin, with U = 2.3 eV on Co and 1.7 eV on Mn: Co, majority 1.00 × 4, 0.99 and minority 0.94 × 2, 0.16, 0.12 × 2; Mn, majority 1.00 × 3, 0.90 × 2 and minority 0.14 × 2, 0.04 × 3.", "The electrons with a U may settle in several states, and this is the lowest that a search found in this cell.", "Its Fermi level lies about 0.2 eV below a gap of about 2.8 eV, with 1 hole between them for every 12 atoms.", "The crystal comes out as a metal with its U, which suits insulators: a U favours moments, and an order of charges or orbitals that would open a gap can be missed."]}, "run_times": {"relaxation_and_ground_state": ["The learned potential PET-OMat, first guess at the structure, which DFT may not use (12 atoms): 10 s on 4 vCPUs (Intel Xeon).", "r²SCAN+U+rVV10 single point, 9 runs (12 atoms, spin-polarised): from 11 s to 34 s (both of those: 32 k-points) on 4 vCPUs (Intel Xeon), summing to 3.2 min.", "r²SCAN+U+rVV10 single point, 18 runs (spin-polarised, light settings): from 4 s (12 atoms, 81 k-points) to 30 s (24 atoms, 54 k-points) on 16 vCPUs, summing to 3.6 min.", "r²SCAN+U+rVV10 search for the lowest filling of the orbitals, 2 runs (12 atoms, 16 k-points, spin-polarised, light settings): 42 s to 2.3 min each on 4 vCPUs (Intel Xeon).", "r²SCAN+U+rVV10 relaxation, 7 runs (spin-polarised): from 16 s (24 atoms, 169 k-points, 2 steps) to 38 s (12 atoms, 196 k-points, 6 steps) on 16 vCPUs, summing to 3.0 min.", "r²SCAN+U+rVV10 single point with band energies, 2 runs (12 atoms, 338 k-points, spin-polarised): 17 s (bands at 148 k-points) and 30 s (bands at 23 k-points) on 16 vCPUs.", "Together these used 2.4 vCPU-hours."]}}